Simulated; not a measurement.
{"formula": "TiCrNi14", "space_group": "P4/mmm", "property": "magnetic ground state among collinear orders", "method": {"name": "r²SCAN", "program": "dft", "known_error": "On metals of V to Ni other than oxides and halides in our tests, it told rightly whether a magnet has a net moment or is an antiferromagnet in 82 of 96, made strong magnets' net moments 14% too large on average, and gave moments to 13 of 22 that have no magnetic order. Its competing phases and elements may have used any of our builds. Put on one zero, their energies agreed within 0.13 meV per atom in nine of ten, but about one magnetic run in fifty ended in another state."}, "notes": ["The moments are spins alone, and a site's is that within a sphere whose radius is about 0.4 of its atom's shortest bond.", "A label such as Ni1 counts that element's sites, in the structure's order.", "Moments that are too large can reverse the polarisation's sign, as they do in iron.", "r²SCAN puts the magnetic metals Cr, Fe and Co too low in energy beside many of their compounds, so one that has been made can seem unstable, most of all where that element is among its competing phases.", "In our tests r²SCAN made most magnetic metals' net moments too large, a few by over half. A weak moment can be several times too large, and even a large one may not be real."], "caution": "Some of these results are doubtful; see the notes after them.", "values": {"magnetic_order": "ferrimagnetic", "kind_of_order_is_decided_in_this_method": false, "net_moment_μB_per_formula_unit": 4.24, "magnetisation_T": 0.28, "site_moments_μB": {"Ti": -0.11, "Cr": -2.56, "Ni1": 0.91, "Ni2": 0.88, "Ni3": 0.75, "Ni4": 0.21, "Ni5": 0.51}, "spin_polarisation_at_fermi_level_percent": -83, "list_of_orders": [{"order": "the ground state's order (spins opposed in all of the Cr–Ni2 pairs at 3.52 Å, none of the Cr–Cr pairs at 4.97 Å and none at 7.05 Å)", "energy_meV_per_magnetic_atom": -2.3}, {"order": "parallel spins", "energy_meV_per_magnetic_atom": 0}, {"order": "spins opposed in none of the Cr–Ni2 pairs at 3.52 Å, half of the Cr–Cr pairs at 4.97 Å and none at 7.05 Å (0.9 μB on only half of the Ni)", "energy_meV_per_magnetic_atom": 26}]}, "structure": {"cell": {"a": 4.972, "c": 7.043}, "sites": [["Ti", "1a", 0, 0, 0], ["Cr", "1c", 0.5, 0.5, 0], ["Ni", "1b", 0, 0, 0.5], ["Ni", "1d", 0.5, 0.5, 0.5], ["Ni", "2e", 0, 0.5, 0.5], ["Ni", "2f", 0, 0.5, 0], ["Ni", "8r", 0.2508, 0.2508, 0.2553]], "relaxed_in": "r²SCAN", "starting_structure": "a calculated one from the Alexandria database"}, "ground_state": {"method": "r²SCAN", "program": "dft", "energy_above_hull_meV_per_atom": 37}, "notes_on_the_results": {"notes": ["By their coarse meshes of k-points, the list's energies can be several meV off.", "The polarisation is averaged over about 0.1 eV, and is negative since it favours the minority spin.", "The magnetic order is undecided, since the lowest states are too close to rank with confidence. One of them has a net moment of 9.1 μB per formula unit, and the values are for another. Spins are parallel out to 2.49 Å, and opposed in all of the Cr–Ni5 pairs at 2.51 Å and in none of the Ni5–Ni5 pairs at 3.45 Å. That leaves out the Ni atoms with smaller moments.", "This is the lowest state found from eight collinear starts. The list's distances and energies, per magnetic atom, are from rougher runs with fewer k-points, on the structure relaxed from parallel spins. With the two compared states relaxed and with the full k-points, this state lies 2.2 meV per magnetic atom below parallel spins. The list leaves out further states, from +30 up. The atoms that count as magnetic here are all of the Cr and 6/7 of the Ni."]}}